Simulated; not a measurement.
{"formula": "La2CuSn", "space_group": "P2_1/m", "property": "Bader charges", "method": {"name": "r²SCAN, with Bader's analysis of the density", "program": "our DFT code", "known_error": "In our tests on over 100 crystals, our DFT code's and VASP's mean charges of an element differed by 0.01 e in the median, and by about 0.3 e at most, in perchlorates, where our DFT code's match a calculation with all the electrons."}, "notes": ["Sites are numbered by element in the order of the structure's list, and are given only where an element's atoms differ by 0.05 e or more.", "A Bader charge is not an oxidation state: in a salt it's usually smaller, and in an alloy it also counts how the atoms share the space.", "Our own script averages the atoms' charges, and gives any maximum of the density on a bond between two like atoms of a non-metal or metalloid to those atoms.", "Electrons between the atoms, as in an electride, count as an atom's unless the density has a maximum there.", "The values leave out spin–orbit coupling.", "The remaining notes are on the crystal's structure and ground state.", "r²SCAN can give a metal moments that are too large, or that the real one lacks, and can choose the wrong order."], "caution": "The crystal's structure or ground state is in some doubt; see the notes after the results.", "values": {"mean_charges_e": {"La": 1.24, "Cu": -0.99, "Sn": -1.48}, "charges_of_unlike_sites_e": {"La1": 1.29, "La2": 1.19}, "mean_basin_volumes_Å3": {"La": 27.3, "Cu": 24.8, "Sn": 37.3}}, "structure": {"cell": {"a": 6.502, "b": 4.452, "c": 8.574, "beta": 109.82}, "sites": [["La", "2e", 0.2077, 0.25, 0.4028], ["La", "2e", 0.2128, 0.25, 0.9483], ["Cu", "2e", 0.6165, 0.25, 0.7788], ["Sn", "2e", 0.6554, 0.25, 0.2926]], "relaxed_in": "r²SCAN", "starting_structure": "a calculated one from the Alexandria database"}, "ground_state": {"method": "r²SCAN", "program": "our DFT code", "energy_above_hull_meV_per_atom": 86, "magnetic_order": "ferromagnetic", "kind_of_order_is_decided_in_this_method": false}, "notes_on_the_results": {"notes": ["The remaining notes are on the crystal's structure and ground state.", "The magnetic order is undecided, since the lowest states are too close to rank with confidence."]}, "run_times": {"this_property": ["Our DFT code, r²SCAN single point with Bader charges (8 atoms, 384 k-points, spin-polarised): 1.7 min on 16 vCPUs (Intel Xeon)."]}}